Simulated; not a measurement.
{"formula": "AgAsSe2", "space_group": "R-3m", "property": "Seebeck coefficient against doping and temperature", "of": {"carriers": "electrons"}, "method": {"name": "Boltzmann equation at a constant relaxation time, on HSE06's bands with spin–orbit coupling, as our own script fitted them to its levels and r²SCAN's", "program": "The DFT code and BoltzTraP2 26.3.1", "known_error": "In our tests on five undoped semimetals at 300 K, it had the wrong sign in two, and missed the measured coefficients by 8 to 79 μV/K, while it gave another, Fe₂VAl, a false gap of about 1 eV. In later tests with the DFT code on ScAs and WSi₂, whose bands overlap by over 1 eV, it had the right signs, and missed their small coefficients by up to 7 μV/K. In our tests on 16 doped crystals with gaps under 1 eV in r²SCAN, it missed 66 measured coefficients by 20 μV/K in the median, and nine in ten by under 70."}, "notes": ["BoltzTraP2 interpolated the bands from 810 k-points that symmetry leaves distinct, and misses further points near the edges by about 1 meV.", "The undoped values hang on the gap, and the coefficient above all on the assumption that electrons and holes have the same relaxation time. At 300 K they hold only for a perfect crystal, since a real one's defects can outnumber so few carriers.", "Each mass is that of one parabolic band with as many electrons and the same conductivity or Seebeck coefficient. Those are of the electrons alone, and count the undoped crystal's own among them.", "The values without an axis are for grains of all orientations side by side.", "While one sign of carrier conducts, the coefficient depends on how the relaxation time changes with energy, and not on its length. The second set of values has scattering in proportion to the density of states, which in doped crystals missed measurements by more, nearly always falling short, and sometimes had the wrong sign.", "Doping only moves the Fermi level in the static crystal's bands, which is crude at 10²¹ per cm³. Phonon drag and polarons are left out, and whether the crystal can be so doped or so heated isn't calculated.", "The remaining notes are on the crystal's structure and ground state.", "A real form can lie above another if it is made at high pressure or temperature. DFT can also misrank two forms, as r²SCAN puts rutile above anatase, and hcp Co above bcc.", "r²SCAN puts Cu's and Ag's filled d levels too high, so such a compound's gap is typically 0.6 to 1.1 eV too narrow, and can close."], "caution": "Some of these results are doubtful; see the notes after them.", "values": {"net_doping_per_cm3": [1e+18, 1e+19, 1e+20, 1e+21], "seebeck_coefficient_microvolt_per_K": {"300 K": [-440, -253, -116, -39], "600 K": [-159, -345, -199, -75], "900 K": [-56, -145, -244, -106]}, "seebeck_coefficient_with_scattering_by_density_of_states_microvolt_per_K": {"300 K": [-327, -157, -46, -19], "600 K": [-288, -257, -110, -38], "900 K": [-186, -208, -161, -57]}, "seebeck_coefficient_by_axis_microvolt_per_K": {"a": {"300 K": [-434, -248, -112, -38], "600 K": [-170, -341, -195, -74], "900 K": [-61, -148, -241, -105]}, "c": {"300 K": [-467, -277, -130, -41], "600 K": [-120, -360, -214, -79], "900 K": [-39, -135, -256, -112]}}, "conductivity_over_relaxation_time_1e18_per_ohm_m_s": {"300 K": [0.18, 1.8, 17, 140], "600 K": [0.61, 1.8, 16, 140], "900 K": [4.0, 4.4, 16, 130]}, "conductivity_over_relaxation_time_by_axis_1e18_per_ohm_m_s": {"a": {"300 K": [0.22, 2.2, 20, 160], "600 K": [0.71, 2.1, 19, 150], "900 K": [4.5, 5.0, 18, 150]}, "c": {"300 K": [0.089, 0.94, 11, 100], "600 K": [0.4, 1.1, 11, 100], "900 K": [2.8, 3.1, 11, 100]}}, "undoped_seebeck_coefficient_microvolt_per_K": {"300 K": -97, "600 K": -56, "900 K": -44}, "undoped_seebeck_coefficient_with_scattering_by_density_of_states_microvolt_per_K": {"300 K": -476, "600 K": -261, "900 K": -182}, "undoped_seebeck_coefficient_by_axis_microvolt_per_K": {"a": {"300 K": -139, "600 K": -70, "900 K": -49}, "c": {"300 K": 72, "600 K": -7, "900 K": -27}}, "undoped_conductivity_over_relaxation_time_1e18_per_ohm_m_s": {"300 K": 0.0041, "600 K": 0.56, "900 K": 3.9}, "undoped_conductivity_over_relaxation_time_by_axis_1e18_per_ohm_m_s": {"a": {"300 K": 0.0049, "600 K": 0.65, "900 K": 4.5}, "c": {"300 K": 0.0025, "600 K": 0.38, "900 K": 2.8}}, "undoped_carriers_of_each_sign_per_cm3": {"300 K": 1.3e+16, "600 K": 2e+18, "900 K": 1.5e+19}, "fermi_level_above_the_conduction_band_bottom_eV": {"300 K": [-0.05, 0.02, 0.12, 0.35], "600 K": [-0.13, -0.05, 0.09, 0.34], "900 K": [-0.12, -0.1, 0.04, 0.32]}, "conductivity_mass_in_electron_masses": {"300 K": [0.16, 0.16, 0.17, 0.2], "600 K": [0.17, 0.17, 0.18, 0.21], "900 K": [0.18, 0.18, 0.19, 0.21]}, "seebeck_mass_in_electron_masses": {"300 K": [0.66, 0.7, 0.93, 1.3], "600 K": [0.91, 0.92, 1.0, 1.3], "900 K": [1.1, 1.1, 1.1, 1.3]}, "highest_power_factor_over_relaxation_time_1e10_W_per_m_K2_s": {"300 K": 25, "600 K": 81, "900 K": 150}, "doping_at_that_power_factor_per_cm3": {"300 K": 2e+20, "600 K": 5e+20, "900 K": 7e+20}, "seebeck_coefficient_at_that_power_factor_microvolt_per_K": {"300 K": -82, "600 K": -108, "900 K": -123}, "with_a_coefficient_of_at_least_100_microvolt_per_K": {"highest_power_factor_over_relaxation_time_1e10_W_per_m_K2_s": {"300 K": 24}, "doping_at_that_power_factor_per_cm3": {"300 K": 1e+20}, "seebeck_coefficient_at_that_power_factor_microvolt_per_K": {"300 K": -101}}, "gap_of_these_bands_eV": 0.36}, "structure": {"cell": {"a": 3.893, "c": 19.609}, "sites": [["Ag", "3a", 0, 0, 0], ["As", "3b", 0, 0, 0.5], ["Se", "6c", 0, 0, 0.2455]], "relaxed_in": "r²SCAN", "starting_structure": "a measured one from the Crystallography Open Database"}, "ground_state": {"method": "r²SCAN", "program": "dft", "energy_above_hull_meV_per_atom": 69, "magnetic_order": "none"}, "notes_on_the_results": {"notes": ["The bands are r²SCAN's, corrected by a fit to HSE06's own levels at 57 k-points. Near the edges the fit misses a point that is left out of it by about 4 meV, on average.", "The bands have a gap of 0.36 eV, against a gap of 0.10 eV in r²SCAN with spin–orbit coupling.", "Within 0.3 eV of their bottom, the conduction bands have minima at the zone-boundary point k = (0, 0, 1.5) (one valley), at a point near k = (0, 0.18, 0.38) (6 valleys, 0.03 eV higher), at a point near k = (0.24, 0.24, 1.5) (6 valleys, 0.10 eV higher) and at the zone-boundary point k = (0.5, 0, 0.5) (3 valleys, 0.14 eV higher). Here k is in the reciprocal axes of the conventional cell. Valleys with a barrier of under 15 meV between them count as one.", "The undoped crystal's own electrons and holes change the coefficient by 10 μV/K or more up to 10¹⁹ per cm³ at 600 K and up to 10²⁰ at 900 K, and the second set's often at heavier doping and lower temperature too. Those values hang on the gap, and on giving electrons and holes the same relaxation time.", "The highest power factor is sought among the dopings of 10¹⁷ to 10²¹ per cm³ that give the coefficient the carriers' own sign, and leave the Fermi level within 0.5 eV of the gap. At 300 K its coefficient is under 100 μV/K in size, so the carriers' own conduction of heat would leave a poor thermoelectric.", "The remaining notes are on the crystal's structure and ground state.", "The crystal lies 69 meV per atom above another structure of this formula, one built by analogy with a form of AgAsS₂, in space group R-3."]}, "run_times": {"this_property": ["r²SCAN+SOC single point with band energies, 5 runs (4 atoms, 256 k-points): from 10 s (bands at 1 k-point) to 18 s (bands at 58 k-points) on 4 vCPUs (AMD EPYC), summing to 70 s.", "r²SCAN+SOC single point with band energies, 6 runs (4 atoms, 256 k-points): from 10 s to 14 s (both of those: bands at 141 k-points) on 16 vCPUs (AMD EPYC), summing to 66 s.", "Gaussian-process model of a hybrid's correction to the bands, 3 runs: 1 to 2 s each on 4 vCPUs (AMD EPYC), summing to 5 s.", "HSE06+SOC single point with band energies, 2 runs (4 atoms, 64 k-points, light settings): 43 s (bands at 20 k-points) and 47 s (bands at 27 k-points) on 16 vCPUs (AMD EPYC).", "BoltzTraP2, band interpolation and Boltzmann transport (4 atoms, 4 bands, 810 irreducible k-points): 48 s on 4 vCPUs (AMD EPYC).", "BoltzTraP2, band interpolation and search for valleys (4 atoms, 4 bands, 810 irreducible k-points): 45 s on 4 vCPUs (AMD EPYC).", "Together these used 53 vCPU-minutes."]}}